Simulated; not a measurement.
{"formula": "Ti2FeRh5", "space_group": "Pbam", "property": "magnetic ground state among collinear orders", "method": {"name": "r²SCAN", "program": "dft", "known_error": "On metals of V to Ni other than oxides and halides in our tests, it told rightly whether a magnet has a net moment or is an antiferromagnet in 82 of 96, made strong magnets' net moments 14% too large on average, and gave moments to 13 of 22 that have no magnetic order. Its competing phases and elements may have used any of our builds. Put on one zero, their energies agreed within 0.13 meV per atom in nine of ten, but about one magnetic run in fifty ended in another state."}, "notes": ["The moments are spins alone, and a site's is that within a sphere whose radius is about 0.4 of its atom's shortest bond.", "A label such as Rh2 counts that element's sites, in the structure's order.", "r²SCAN puts the magnetic metals Cr, Fe and Co too low in energy beside many of their compounds, so one that has been made can seem unstable, most of all where that element is among its competing phases.", "Plain r²SCAN's moments in the antiferromagnetic metals that we tested were about right where the measured ones are large, but 1 to 2 μB too high where those are about 2 μB or less. Plain r²SCAN also gives moments, small or large, to many metals that have no magnetic order."], "caution": "Some of these results are doubtful; see the notes after them.", "structure": {"cell": {"a": 5.341, "b": 10.526, "c": 3.961}, "sites": [["Ti", "4g", 0.1849, 0.3609, 0], ["Fe", "2b", 0, 0, 0.5], ["Rh", "2d", 0, 0.5, 0.5], ["Rh", "4g", 0.1983, 0.111, 0], ["Rh", "4h", 0.0651, 0.7571, 0.5]], "relaxed_in": "r²SCAN", "starting_structure": "a calculated one from the Alexandria database"}, "values": {"magnetic_order": "antiferromagnetic", "kind_of_order_is_decided_in_this_method": true, "net_moment_μB_per_formula_unit": 0.0, "site_moments_μB": {"Ti": [0.03, -0.03], "Fe": [3.32, -3.32], "Rh2": [0.26, -0.26, 0.23, -0.23], "Rh3": [0.2, -0.2, 0.13, -0.13]}, "list_of_orders": [{"order": "the ground state's order (spins opposed in none of the Fe–Fe pairs at 3.98 Å, all at 5.34 Å and half at 5.88 Å)", "energy_meV_per_magnetic_atom": -68}, {"order": "spins opposed in all of the Fe–Fe pairs at 3.98 Å, all at 5.34 Å and half at 5.88 Å", "energy_meV_per_magnetic_atom": -59}, {"order": "spins opposed in none of the Fe–Fe pairs at 3.98 Å, none at 5.34 Å and all at 5.88 Å", "energy_meV_per_magnetic_atom": -44}, {"order": "spins opposed in none of the Fe–Fe pairs at 3.98 Å, none at 5.34 Å and half at 5.88 Å", "energy_meV_per_magnetic_atom": -23}, {"order": "parallel spins", "energy_meV_per_magnetic_atom": 0}]}, "ground_state": {"method": "r²SCAN", "program": "dft", "energy_above_hull_meV_per_atom": 5}, "notes_on_the_results": {"notes": ["By their coarse meshes of k-points, the list's energies can be several meV off.", "Spins are parallel out to 3.96 Å, and opposed in all of the Fe–Fe pairs at 5.34 Å and in half at 5.90 Å. The spins form (100) layers 2.7 Å apart, two up and two down.", "This is the lowest state found from ten collinear starts. The list's distances and energies, per Fe, are from rougher runs with fewer k-points, on the structure relaxed from parallel spins. With the two compared states relaxed and with the full k-points, this state lies 71 meV per Fe below parallel spins. The list leaves out further states, from −12.3 up."]}}